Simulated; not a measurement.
{"film": "amorphous In–Zn oxide (In:Zn = 2:1)", "defect": "one H in an oxygen vacancy", "series": "Single H atoms in oxygen vacancies in amorphous In–Zn oxide (In:Zn = 2:1), from site to site", "method": "Plane-wave PAW DFT in our DFT code, at the one k-point (¼, ¼, ¼) and at the film's own fixed lattice. r²SCAN found the structures, with the middle of a smooth cutoff at 330 eV in the searches and then at 540 eV. HSE06, DD-PBE0 and HISS are single points at those structures, at 510 eV. DD-PBE0 has 1/ε∞ = 0.246 of exact exchange, by the film's calculated ε∞, and HISS is a double range-separated hybrid. An even number of electrons was relaxed without spin, and then tested for a lower magnetic state in r²SCAN, but in the hybrids only at saddles with a narrow gap. \"HSE06, relaxed\" is no single point, but has each structure converged again in HSE06. At each charge DFT relaxed starting structures about the site, and for a full shell that stayed there a learned potential proposed more. The lowest form at the site was taken, which needn't be the lowest in the cell. Where hops were searched, it then settled, step by step, into any lower minimum that it reaches with its electrons kept, either over less than 0.2 eV or, if that minimum is no hop away, by a way no higher than its lowest hop. Values are for the settled form unless they say otherwise. Only forms with the H on metal were searched, and a hydroxyl beside trapped electrons may lie lower. Further electrons count as the defect's if a metal within 4.2 Å of the H has a good share of them, so their trap may be a new bond beside it. Some starts at −1 moved metals or an O by 1 to 3 Å to make room for one, and how fast such a form arises is unknown. The learned potential followed up only the first round of those starts, and only where that gave a new or lower form. A formation energy has the Fermi level at the conduction edge, counts O from ½O₂ and H from ½H₂ at rest, and has Kumagai and Oba's correction for a charge's images. A level (q/q′) is the Fermi level at which those charges tie. Levels are counted from the same method's conduction edge in the perfect cell, with its atoms at rest, so a negative one is in the gap and a positive one in the band. That edge is at Γ, from a 2×2×2 mesh. Electrons that spread over more than a quarter of the atoms are the band's, and give no value. Atoms' shares and charges, lengths and harmonic wavenumbers are r²SCAN's. A free energy adds the ideal gas and three modes for each atom that comes or goes, and no other change in the film's vibrations or edges. To see whether the glass itself had relaxed, each full shell's form was undone, with any missing O put back in the best of up to 25 holes. A form one hop away wasn't, and may include such a gain. It's the end of one of the lowest few hops, and others may end lower. In, Ga and Zn count as bonded to O within 2.65, 2.35 and 2.5 Å, and to H within 2.45, 2.2 and 2.25. A bond to O is broken or made if it passes that by 0.15 Å on both sides. Coordinates are in Å from the O, the vacant site, the H or the middle of two H.", "film's_making": "The film is modelled by 8 cubic, periodic and stoichiometric cells of 168 atoms, with no surface and no hydrogen of their own. A learned potential cooled each from a melt, at 30 K/ps from 1,900 to 700 K, at no pressure. Most compositions were cooled more slowly, but those like this one then tend to crystallise. r²SCAN relaxed the cells to zero pressure, though a cube keeps a shear stress of about 1 GPa, and aged them: it put a vacancy (neutral, and +2) or a proton at each O, or a hydride beside each metal atom, relaxed, undid that and relaxed again, and kept any form that was over 0.04 eV lower with no O–O or metal–metal bond. A wider search can still find lower ones. A sputtered or ALD film isn't made so, and its structure may differ.", "known_errors": "At 34 sites r²SCAN's search was repeated with twice the effort and another seed. Of their 60 forms, 49 kept their energy within 0.05 eV. Seven came out lower, by up to 0.4 eV (about 30% of r²SCAN's gap), and four higher, by up to 0.75. Forms in five compositions were relaxed again in cells eight times as large, in r²SCAN at the lower cutoff and with no new search. Some bare vacancies then gave their electrons to the band, and fell by 0.4 to 1.5 eV (30% of r²SCAN's gap or more), so the small cell can hold forms that a film wouldn't. They were all three neutral ones whose filled level lay within 0.3 eV of the conduction edge, three of 13 from there to 0.7, and seven of nine at +1 within 0.6, but none of 13 deeper forms. With electrons kept at the defect, 39 levels moved by 0.05 eV (root mean square; 4% of that gap), and 81 formation energies by 0.06, but 20 others, in which more than five atoms move over 0.5 Å, by 0.18 (15%). At the same structures, 16 r²SCAN levels differed in VASP by 0.04 eV, and 40 formation energies by 0.07 (root mean squares; 3 and 5% of the gap). From each method's conduction edge, 29 levels lay on average 0.57 eV higher in r²SCAN than in the RPA with G₀W₀'s edge, and 0.40 higher in HSE06 (19 and 14% of G₀W₀'s gap). DD-PBE0's and HISS's differed from the RPA's by 2 and 5% of it (root mean squares), though their gaps are 17% wider. Those tests were made before starts that rearrange the film were added at −1. With about twice the starts, that form's energy then stayed within 0.05 eV at 11 of 16 sites, fell at two, by up to 0.7 eV (about half of r²SCAN's gap), and rose at three, by up to 0.5. In cells eight times as large, 20 forms with two electrons trapped beside one H were relaxed again too. Five of the nine whose filled level lay over r²SCAN's conduction edge or within 0.3 eV of it gave them to the band, but none of 11 deeper ones. With their electrons kept, their levels moved by 0.05 eV (root mean square; 3% of r²SCAN's gap). ", "lab_check": "We found no measured thermodynamic level or formation energy of this defect in an amorphous film, so those and their trends with composition are unchecked. In crystalline ZnO, r²SCAN makes H on an O site a shallow donor, as is observed. Five of hydrogen's harmonic wavenumbers in crystalline ZnO and In₂O₃ were 5.3% from measured ones in r²SCAN (root mean square, with the stretches' anharmonicity taken out), which just misses our bar of 5%. This defect's two were 8% low and 5% high. HSE06's gap of amorphous InGaZnO₄ is 21% under measured ones, and DD-PBE0's and HISS's are 8 to 9% over.", "cell": {"atoms": "In48 Zn24 O96", "side_Å": 13.01, "film's_density_g/cm³": 6.48}, "site": "cell 7, site 147 (In3Zn), an O that was chosen at random, apart from its cell's others", "that_O_in_the_perfect_film": {"its_metals_(and_how_many_O_each_has)": "In at 2.11 Å (5 O), In at 2.14 Å (5 O), In at 2.16 Å (6 O), Zn at 2.39 Å (5 O)", "Bader_charge_e": -1.3, "electron's_potential_energy_over_the_mean_at_O_eV": 0.65, "atoms_within_3.5_Å_xyz": "O 0.00 0.00 0.00; In -1.68 0.86 0.93; In 0.75 -1.77 0.94; In 0.38 -0.54 -2.06; Zn 1.41 1.16 1.54; O 1.11 -2.30 -1.02; O -0.36 1.41 2.45; O -1.18 -1.93 1.80; O 2.59 1.39 0.13; O 1.53 -0.62 2.51; O -1.39 0.47 -2.66; O 1.18 1.44 -2.43; O -1.76 2.48 -0.36; O -3.14 -0.26 -0.06; In -0.72 2.45 -2.20"}, "cell's_gap_eV": {"r²SCAN": 0.91, "HSE06": 1.94, "DD-PBE0": 2.59, "HISS": 2.83, "HSE06, relaxed": 2.01}, "calculated_static_permittivity_in_the_correction": 14.2, "charges": [{"charge": "+1", "starting_structures": "27", "hydrogen_is": "H on metal", "hydrogen": [{"nearest_O_Å": 2.603, "its_metals": "In at 1.98 Å (5 O), In at 2.13 Å (5 O)", "Bader_charge_e": -0.5}], "from_the_chosen_site_Å": 0.25, "film's_change": {"furthest_move": "In by 0.87 Å", "move_over_0.5_Å": "1 In, 2 Zn and 1 O", "bonds_broken": "3 Zn–O", "bonds_made": "4 In–O and 2 Zn–O"}, "atoms_within_3.5_Å_xyz": "H 0.00 0.00 0.00; In -1.46 0.62 1.19; In 0.50 -0.62 -1.98; In 1.01 -1.91 1.22; O -0.98 -1.61 1.79; O 1.25 -2.20 -0.79; O -1.48 2.35 -0.02; O -1.26 0.42 -2.47; Zn 1.76 1.15 1.94; O 1.32 1.34 -2.20; O -0.12 1.31 2.64; O 2.67 1.21 0.30; O -2.98 -0.31 0.06; In -0.56 2.37 -1.91; O 2.02 -0.70 2.52", "H's_wavenumbers_cm⁻¹": [1174, 799, 648], "formation_energy_eV": {"r²SCAN": 2.11, "HSE06": 2.09, "DD-PBE0": 2.38, "HISS": 2.61, "HSE06, relaxed": 2.15}, "of_which_the_images'_correction_in_r²SCAN_eV": 0.06, "to_add_for_a_free_energy_eV": {"note": "Those two gases can't be in equilibrium together. In H₂, water sets a far lower potential for O, which wasn't calculated."}}, {"charge": "0", "starting_structures": "5, of which 3 gave electrons to the conduction band", "hydrogen_is": "H on metal", "hydrogen": [{"nearest_O_Å": 2.609, "its_metals": "Zn at 1.92 Å (3 O), In at 1.97 Å (4 O), In at 2.42 Å (4 O)", "Bader_charge_e": -0.48}], "trapped_electrons": {"of_the_highest_filled_level": "In with 4 O has 23% (and gains 0.39 e), Zn with 3 O has 12% (and gains 0.24 e)", "closest_of_those_metals": "In–Zn at 3.01 Å, against 3.25 in the perfect film"}, "from_the_chosen_site_Å": 0.74, "film's_change": {"furthest_move": "O by 2.86 Å", "move_over_0.5_Å": "6 O and 2 In", "bonds_broken": "2 In–O and 3 Zn–O", "bonds_made": "6 In–O and 1 Zn–O"}, "trapped_electrons'_Kohn–Sham_level_eV": {"r²SCAN": 0.08, "HSE06": -0.38, "DD-PBE0": -0.99, "HISS": -0.89, "HSE06, relaxed": -0.49}, "formation_energy_eV": {"r²SCAN": 4.15, "HSE06": 4.17, "DD-PBE0": 4.17, "HISS": 4.67, "HSE06, relaxed": 4.13}}, {"charge": "−1", "starting_structures": "98, of which 84 gave electrons to the conduction band and 1 trapped their charge elsewhere in the film", "hydrogen_is": "H on metal", "hydrogen": [{"nearest_O_Å": 2.669, "its_metals": "In at 1.87 Å (4 O), In at 2.29 Å (4 O)", "Bader_charge_e": -0.49}], "trapped_electrons": {"of_the_highest_filled_level": "In with 4 O has 21% (and gains 0.66 e), Zn with 3 O has 18% (and gains 0.44 e)", "closest_of_those_metals": "In–Zn at 2.59 Å, against 3.25 in the perfect film"}, "from_the_chosen_site_Å": 0.45, "film's_change": {"furthest_move": "O by 2.84 Å", "move_over_0.5_Å": "4 O, 2 In and 1 Zn", "bonds_broken": "2 In–O and 3 Zn–O", "bonds_made": "6 In–O and 1 Zn–O"}, "atoms_within_3.5_Å_xyz": "H 0.00 0.00 0.00; In -1.63 0.64 0.66; In 0.90 -1.98 0.72; Zn 1.81 1.20 1.29; O -1.08 -2.07 1.29; O 1.45 -0.65 2.20; O 1.01 -2.33 -1.30; O -1.67 2.24 -0.68; In 0.44 -0.91 -2.74; O 1.38 1.00 -2.51; O -1.09 1.02 2.67; O -3.02 -0.54 -0.42; O 0.77 2.86 1.08; O -1.32 0.15 -2.94; In -0.77 2.17 -2.58", "H's_wavenumbers_cm⁻¹": [1258, 802, 584], "trapped_electrons'_Kohn–Sham_level_eV": {"r²SCAN": 0.06, "HSE06": -0.42, "DD-PBE0": -1.04, "HISS": -0.87, "HSE06, relaxed": -0.53}, "formation_energy_eV": {"r²SCAN": 4.51, "HSE06": 4.29, "DD-PBE0": 4.01, "HISS": 4.41, "HSE06, relaxed": 4.22}, "of_which_the_images'_correction_in_r²SCAN_eV": 0.08, "to_add_for_a_free_energy_eV": {"note": "Those two gases can't be in equilibrium together. In H₂, water sets a far lower potential for O, which wasn't calculated."}}], "level_(+1/−1)_from_the_conduction_edge_eV": {"r²SCAN": 1.2, "HSE06": 1.1, "DD-PBE0": 0.81, "HISS": 0.9, "HSE06, relaxed": 1.03}, "stable_charge_at_the_conduction_edge,_before_any_hop": {"r²SCAN": "+1", "HSE06": "+1", "DD-PBE0": "+1", "HISS": "+1", "HSE06, relaxed": "+1"}, "those_methods_agree_on_it": true, "formation_energy_of_this_site's_vacancy_with_no_H,_before_any_settling_elsewhere,_by_charge_eV": {"+2": {"r²SCAN": 1.33, "HSE06": 1.46, "DD-PBE0": 2.04, "HISS": 2.4, "HSE06, relaxed": 1.56}, "0": {"r²SCAN": 3.55, "HSE06": 3.42, "DD-PBE0": 3.44, "HISS": 3.98, "HSE06, relaxed": 3.4}}, "energy_of_filling_it_from_H₂,_for_each_H,_with_electrons_at_the_conduction_edge_eV": {"from charge 0 to +1": {"r²SCAN": -1.45, "HSE06": -1.33, "DD-PBE0": -1.06, "HISS": -1.37, "HSE06, relaxed": -1.25}, "from charge +2 to +1": {"r²SCAN": 0.78, "HSE06": 0.64, "DD-PBE0": 0.34, "HISS": 0.21, "HSE06, relaxed": 0.59}}, "notes": ["At charge 0, in r²SCAN, HSE06 and relaxed HSE06, the highest filled level lies over the conduction edge or within 0.6 eV of it, so in a larger cell the band may take its electrons.", "At charge −1, in r²SCAN, the highest filled level lies over the conduction edge or within 0.3 eV of it, so in a larger cell the band may take its electrons.", "At charge −1, the film doesn't go back once the defect is undone, but in r²SCAN stays 0.19 eV over where it began."], "note_on_the_runs": "A run of rough relaxations has up to four, with the time of all and the steps of the longest.", "run_times": ["rough r²SCAN relaxations of a search, in our DFT code, 54 runs (168 atoms): 61 to 2,132 s each on 4 vCPUs (AMD EPYC, AMD EPYC 9755, Intel Xeon).", "relaxations with a learned potential, and not DFT (168 atoms): 6 s on one shared H100.", "rough r²SCAN relaxations of a search, in our DFT code, 9 runs (168 atoms): 38 to 536 s each on 8 vCPUs (AMD EPYC, Intel Xeon).", "r²SCAN relaxation and single point, in our DFT code, 5 runs (168 atoms): 189 to 447 s each on 8 vCPUs (AMD EPYC, AMD EPYC 9755).", "single points in HSE06, DD-PBE0, HISS, with the search for lower states, in our DFT code, 2 runs (168 atoms): 51 to 56 s each on one H200.", "HSE06 relaxation and single point, in our DFT code, 2 runs (168 atoms): 21 to 23 s each on one H200.", "r²SCAN force constants by finite differences, in our DFT code, 3 runs (168 atoms): 159 to 360 s each on 8 vCPUs (AMD EPYC, AMD EPYC 9755).", "single points in HSE06, DD-PBE0, HISS, with the search for lower states, in our DFT code, 2 runs (168 atoms): 39 to 96 s each on one H100.", "HSE06 relaxation and single point, in our DFT code, 2 runs (168 atoms): 28 to 50 s each on one H100.", "the molecule O₂ in each method, in our DFT code (2 atoms): 246 s on 8 vCPUs (AMD EPYC).", "the molecule H₂ in each method, in our DFT code (2 atoms): 141 s on 8 vCPUs (AMD EPYC).", "single points in r²SCAN, HSE06, DD-PBE0, HISS, with the search for lower states, in our DFT code (168 atoms): 124 s on one H200.", "single points in HSE06, with the search for lower states, in our DFT code (168 atoms): 36 s on one H200."]}